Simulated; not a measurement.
{"formula": "La6MgSn2S14", "space_group": "P3", "property": "electric field gradients and quadrupole couplings", "method": {"name": "r²SCAN", "program": "dft", "known_error": "In our tests on 74 crystals, 83 quadrupole couplings of various elements lay typically 10% from the measured ones, and within 25% four times in five, though small ones can be far off."}, "notes": ["The gradients are for atoms at rest. Vzz is the tensor's principal value of largest size. A coupling is the size of eQVzz/h, for the isotope's tabulated quadrupole moment Q (Stone, IAEA, INDC(NDS)-0833, 2021). A site's number counts its element's sites in the structure's order.", "Spin–orbit coupling is left out, which can move the gradients at and beside Sn. In our tests it moved some heavy elements' by next to nothing, and Bi's in Bi₂Se₃ by over half.", "The remaining notes are on the crystal's structure and ground state.", "The gap in r²SCAN is typically 20 to 30% too narrow, by our tests."], "caution": "Some of these results are doubtful; see the notes after them.", "structure": {"cell": {"a": 10.38, "c": 6.04}, "sites": [["La", "3d", 0.1323, 0.3577, 0], ["La", "3d", 0.356, 0.2226, 0.4949], ["Mg", "1a", 0, 0, 0.7741], ["Sn", "1b", "1/3", "2/3", 0.4249], ["Sn", "1c", "2/3", "1/3", 0.9164], ["S", "1b", "1/3", "2/3", 0.8137], ["S", "1c", "2/3", "1/3", 0.3061], ["S", "3d", 0.0928, 0.5782, 0.2589], ["S", "3d", 0.0944, 0.2452, 0.5405], ["S", "3d", 0.2456, 0.1537, 0.0111], ["S", "3d", 0.5164, 0.0923, 0.7523]], "relaxed_in": "r²SCAN", "starting_structure": "a guess, made by putting other elements into another crystal's structure, and relaxing or resizing it with learned potentials"}, "values": {"sites": {"La1": {"Vzz_1e21_V_per_m2": 9.28, "asymmetry": 1.0, "isotope": "139La", "quadrupole_coupling_size_MHz": 46.2, "highest_NQR_line_MHz": 8.84}, "La2": {"Vzz_1e21_V_per_m2": 8.61, "asymmetry": 0.85, "Vzz_axis": "at 62° to its shortest bond (to S)", "isotope": "139La", "quadrupole_coupling_size_MHz": 42.9, "highest_NQR_line_MHz": 8.47}, "Mg": {"Vzz_1e21_V_per_m2": 0.176, "asymmetry": 0.0, "isotope": "25Mg", "quadrupole_coupling_size_MHz": 0.845, "highest_NQR_line_MHz": 0.253}, "Sn1": {"Vzz_1e21_V_per_m2": -4.31, "asymmetry": 0.0}, "Sn2": {"Vzz_1e21_V_per_m2": -3.3, "asymmetry": 0.0}, "S1": {"Vzz_1e21_V_per_m2": 13.2, "asymmetry": 0.0, "isotope": "33S", "quadrupole_coupling_size_MHz": 22.1, "highest_NQR_line_MHz": 11.0}, "S2": {"Vzz_1e21_V_per_m2": 12.7, "asymmetry": 0.0, "isotope": "33S", "quadrupole_coupling_size_MHz": 21.4, "highest_NQR_line_MHz": 10.7}, "S3": {"Vzz_1e21_V_per_m2": 12.8, "asymmetry": 0.12, "isotope": "33S", "quadrupole_coupling_size_MHz": 21.4, "highest_NQR_line_MHz": 10.7}, "S4": {"Vzz_1e21_V_per_m2": 2.41, "asymmetry": 0.6, "isotope": "33S", "quadrupole_coupling_size_MHz": 4.04, "highest_NQR_line_MHz": 2.14}, "S5": {"Vzz_1e21_V_per_m2": 3.01, "asymmetry": 0.13, "isotope": "33S", "quadrupole_coupling_size_MHz": 5.06, "highest_NQR_line_MHz": 2.54}, "S6": {"Vzz_1e21_V_per_m2": 12.7, "asymmetry": 0.09, "isotope": "33S", "quadrupole_coupling_size_MHz": 21.4, "highest_NQR_line_MHz": 10.7}}}, "ground_state": {"method": "r²SCAN", "program": "dft", "energy_above_hull_meV_per_atom": 0, "magnetic_order": "none"}, "notes_on_the_results": {"notes": ["Where the asymmetry is near 1, Vzz's sign and axis say little."]}, "run_times": {"this_property": ["r²SCAN single point with electric field gradients (23 atoms, 72 k-points): 20 s on 16 vCPUs (AMD EPYC)."]}}